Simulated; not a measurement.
{"formula": "AgAlS2", "space_group": "I-42d", "property": "relaxed structure and ground state", "method": {"name": "SCAN", "program": "VASP 6.6.1", "in_general": "The crystal is relaxed with density functional theory in VASP, a plane-wave PAW code, using SCAN, a meta-GGA functional, with spin. DFT starts from a learned potential's guess (PET-MAD or PET-OMat) where that lies near the starting structure, and from the starting structure too where the guess goes far. A few collinear magnetic orders are tried wherever a moment survives, and the relaxation keeps the starting symmetry unless such an order lowers it. All this is at 0 K, for perfectly ordered crystals, without zero-point energy, spin–orbit coupling, a Hubbard U or long-range dispersion forces. VASP gives the energies, forces and stresses, and our own optimiser moves the atoms and the cell, with the stress corrected for the finite cutoff."}, "values": {"volume_Å3_per_atom": 21.04, "density_g_per_cm3": 3.93, "formation_energy_eV_per_atom": -0.917, "band_gap_eV": 2.49, "least_direct_gap_eV": 2.49, "magnetic_order": "none"}, "structure": {"cell": {"a": 5.703, "c": 10.351}, "sites": [["Ag", "4a", 0, 0, 0], ["Al", "4b", 0, 0, 0.5], ["S", "8d", 0.2948, 0.25, 0.125]], "relaxed_in": "SCAN", "starting_structure": "a measured one from the Crystallography Open Database", "before_relaxation": {"space_group": "I-42d", "cell": {"a": 5.695, "c": 10.26}, "sites": [["Ag", "4a", 0, 0, 0], ["Al", "4b", 0, 0, 0.5], ["S", "8d", 0.3, 0.25, 0.125]]}}, "measured": ["Measured at an unlisted temperature: a = 5.695 Å and c = 10.260 Å (Hahn et al., Zeitschrift für anorganische und allgemeine Chemie, 1953; COD 1509153). The relaxed volume is 1.2% larger. In the measured cell, the relaxed fractional coordinates put every atom within 0.03 Å of its measured place."], "notes_on_the_results": {"notes": ["Relaxed AgAlS₂: space group I-42d, 8 atoms in the primitive cell, 21.04 Å³ per atom, 3.93 g/cm³", "Neighbours: Ag has 4 S at 2.56 Å [AgS₄ tetrahedron, angles 105 to 119°]. Al has 4 S at 2.25 Å [AlS₄ tetrahedron]. S has 2 Al at 2.25 Å (117° apart) and 2 Ag at 2.56 Å. The shortest Ag–Ag distance is 3.85 Å, Ag–Al 3.85 Å and Al–Al 3.85 Å.", "Formation energy: −0.917 eV per atom, from fcc Ag (space group Fm-3m), fcc Al (space group Fm-3m) and orthorhombic S₈ (space group Fddd).", "Magnetism: no moments survive from a start with parallel spins.", "Band gap (SCAN): 2.49 eV, direct, at Γ. The valence bands are as high at a point near k = (0.57, 0, 0), to within 0.01 eV. Here k is in the reciprocal axes of the conventional cell."]}, "run_times": {"this_calculation": ["VASP, SCAN single point, 2 runs (8 atoms): 2.5 min (32 k-points, spin-polarised, light settings) and 2.7 min (147 k-points) on 4 vCPUs (AMD EPYC).", "The learned potential PET-OMat, finite-difference Hessian to precondition DFT's relaxation (8 atoms): 6 s on 4 vCPUs (Intel Xeon).", "VASP, SCAN relaxation (8 atoms, 32 k-points, 3 steps): 4.6 min on 4 vCPUs (AMD EPYC).", "VASP, SCAN single point with band energies (8 atoms, 75 k-points, bands at 76 k-points): 8.2 min on 4 vCPUs (AMD EPYC).", "Together these used 72 vCPU-minutes."]}}